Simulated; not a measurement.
{"formula": "ScGe", "space_group": "Pnma", "property": "electric field gradients and quadrupole couplings", "method": {"name": "r²SCAN", "program": "dft", "known_error": "In our tests on 74 crystals, 83 quadrupole couplings of various elements lay typically 10% from the measured ones, and within 25% four times in five, though small ones can be far off."}, "notes": ["The gradients are for atoms at rest. Vzz is the tensor's principal value of largest size. A coupling is the size of eQVzz/h, for the isotope's tabulated quadrupole moment Q (Stone, IAEA, INDC(NDS)-0833, 2021)."], "caution": "Some of these results are doubtful; see the notes after them.", "structure": {"cell": {"a": 7.479, "b": 3.753, "c": 5.427}, "sites": [["Sc", "4c", 0.1807, 0.25, 0.1219], ["Ge", "4c", 0.0443, 0.25, 0.6509]], "relaxed_in": "r²SCAN", "starting_structure": "a calculated one from the Alexandria database"}, "values": {"sites": {"Sc": {"Vzz_1e21_V_per_m2": 0.59, "asymmetry": 0.84, "Vzz_axis": "at 69° to its shortest bond (to Ge)", "isotope": "45Sc", "quadrupole_coupling_size_MHz": 3.16, "highest_NQR_line_MHz": 0.626}, "Ge": {"Vzz_1e21_V_per_m2": -8.48, "asymmetry": 0.0, "isotope": "73Ge", "quadrupole_coupling_size_MHz": 40.2, "highest_NQR_line_MHz": 6.7}}}, "ground_state": {"method": "r²SCAN", "program": "dft", "energy_above_hull_meV_per_atom": 13, "magnetic_order": "none"}, "notes_on_the_results": {"notes": ["At Ge, a coarser mesh of k-points may change the gradient by up to a quarter, or by 0.04 × 10²¹ V/m² where it is small.", "Where the asymmetry is near 1, Vzz's sign and axis say little.", "The remaining notes are on the crystal's structure and ground state.", "The crystal lies 13 meV per atom above another structure of this formula, one from the Materials Project in space group Cmcm."]}, "run_times": {"this_property": ["r²SCAN single point with electric field gradients, 2 runs (8 atoms): 12 s (1,152 k-points) and 18 s (2,560 k-points) on 16 vCPUs (AMD EPYC)."]}}